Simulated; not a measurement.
{"formula": "RbAgPS3", "space_group": "C2/m", "property": "orbital make-up of the electronic states", "method": {"name": "r²SCAN+rVV10, with Löwdin's projections of the states", "program": "our DFT code", "known_error": "In our tests on 61 crystals, our DFT code and VASP agreed within 0.05 eV on a centre and 1 point on a share nine times in ten, but another choice of orbitals often changes a share by 10 to 60% of itself, and typically moves a centre by 0.1 eV, or by 0.3 for an early metal's d and 0.7 for a metal's p."}, "notes": ["Our DFT code projects the states on free atoms' orbitals, made orthogonal by Löwdin's method, and our own script averages over energy, so counts and shares are approximate.", "A shell's centre is the mean energy of the middle 80% of its filled states, over all its element's atoms, and its marks are the means around their 10% and 90% points. Its count includes its share of the bonds, so a formally empty shell has one too.", "Energies are from the valence-band top, and states are counted down to −12 eV, or −17 for Rb 4p, P 3p and S 3p. A shell may have gaps between its marks, so its centre is a mean and needn't be a level. Weight in a distant band can pull a mark far out, and the centre too.", "The shares of the highest filled and the lowest empty state are means over any states that are degenerate with them. Those within 0.3 eV can differ, since a flatter band nearby can outweigh that state.", "These states are calculated without spin–orbit coupling, which would split Rb 4p.", "The remaining notes are on the crystal's structure and ground state.", "r²SCAN+rVV10 puts Cu's and Ag's filled d levels too high, so such a compound's gap is typically 0.6 to 1.1 eV too narrow, and can close."], "caution": "Some of these results are doubtful; see the notes after them.", "structure": {"cell": {"a": 11.937, "b": 6.913, "c": 7.965, "beta": 114.81}, "sites": [["Rb", "4i", 0.1978, 0, 0.7246], ["Ag", "4g", 0, 0.2347, 0], ["P", "4i", 0.4772, 0, 0.3464], ["S", "4i", 0.2953, 0, 0.1974], ["S", "8j", 0.0662, 0.2535, 0.3238]], "relaxed_in": "r²SCAN+rVV10", "starting_structure": "a calculated one from the Open Quantum Materials Database"}, "values": {"filled_shells": {"Rb 4p": {"electrons_per_atom": 6.0, "centre_eV": -9.91, "lower_mark_eV": -10.0, "upper_mark_eV": -9.8}, "Ag 4d": {"electrons_per_atom": 9.8, "centre_eV": -3.39, "lower_mark_eV": -4.5, "upper_mark_eV": -2.1}, "P 3p": {"electrons_per_atom": 2.9, "centre_eV": null, "lower_mark_eV": null, "upper_mark_eV": -2.7}, "S 3p": {"electrons_per_atom": 4.7, "centre_eV": -2.32, "lower_mark_eV": -6.0, "upper_mark_eV": -0.5}}, "shares_within_0.3_eV_of_the_valence_band_top_percent": {"S 3p": 90, "Ag 4d": 7, "the rest": 3}, "shares_within_0.3_eV_of_the_conduction_band_bottom_percent": {"P 3p": 19, "S 3p": 15, "Ag 4d": 2, "the rest": 64}, "shares_of_the_highest_filled_state_percent": {"S 3p": 80, "Ag 4d": 15, "the rest": 5}, "shares_of_the_lowest_empty_state_percent": {"P 3p": 16, "S 3p": 16, "Ag 4d": 2, "the rest": 67}}, "ground_state": {"method": "r²SCAN+rVV10", "program": "our DFT code", "energy_above_hull_meV_per_atom": 0, "magnetic_order": "none"}, "notes_on_the_results": {"notes": ["Part of P 3p lies far down, among the s bands, which pull its lower mark down to −13.0 eV, and can pull its centre too, which comes out at −7.02 eV, so neither is given as a value.", "The highest energy at which Rb 4p holds most of the states is −9.81 eV, and the next band begins 0.05 eV above that.", "The rest of the states lies in shells that aren't named, such as most elements' outer s, or in no orbital, as between the atoms. At the conduction-band bottom it is so large that the named shells are a poor description. Most metals' empty p shells aren't projected on, so their neighbours' counts and shares take in part of that weight."]}, "run_times": {"this_property": ["Our DFT code, r²SCAN+rVV10 single point with density of states (12 atoms, 100 k-points, 800-point k-mesh for the density of states): 22 s on 16 vCPUs (AMD EPYC)."]}}